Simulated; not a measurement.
{"formula": "YVS4", "space_group": "P-1", "property": "electric field gradients and quadrupole couplings", "method": {"name": "r²SCAN+rVV10", "program": "dft", "known_error": "In our tests on 74 crystals, 83 quadrupole couplings of various elements lay typically 10% from the measured ones, and within 25% four times in five, though small ones can be far off."}, "notes": ["The gradients are for atoms at rest. Vzz is the tensor's principal value of largest size. A coupling is the size of eQVzz/h, for the isotope's tabulated quadrupole moment Q (Stone, IAEA, INDC(NDS)-0833, 2021). A site's number counts its element's sites in the structure's order.", "The remaining notes are on the crystal's structure and ground state.", "The gap in r²SCAN+rVV10 is typically 20 to 30% too narrow, by our tests."], "values": {"sites": {"Y": {"Vzz_1e21_V_per_m2": 3.17, "asymmetry": 0.32}, "V": {"Vzz_1e21_V_per_m2": -3.13, "asymmetry": 0.53, "Vzz_axis": "towards a neighbouring S", "isotope": "51V", "quadrupole_coupling_size_MHz": 3.93, "highest_NQR_line_MHz": 0.818}, "S1": {"Vzz_1e21_V_per_m2": -1.78, "asymmetry": 0.55, "isotope": "33S", "quadrupole_coupling_size_MHz": 2.98, "highest_NQR_line_MHz": 1.56}, "S2": {"Vzz_1e21_V_per_m2": -1.29, "asymmetry": 0.45, "isotope": "33S", "quadrupole_coupling_size_MHz": 2.16, "highest_NQR_line_MHz": 1.12}, "S3": {"Vzz_1e21_V_per_m2": -1.28, "asymmetry": 0.76, "isotope": "33S", "quadrupole_coupling_size_MHz": 2.15, "highest_NQR_line_MHz": 1.17}, "S4": {"Vzz_1e21_V_per_m2": -1.52, "asymmetry": 0.48, "isotope": "33S", "quadrupole_coupling_size_MHz": 2.55, "highest_NQR_line_MHz": 1.32}}}, "structure": {"cell": {"a": 6.532, "b": 6.695, "c": 6.795, "alpha": 86.1, "beta": 89.73, "gamma": 81}, "sites": [["Y", "2i", 0.205, 0.201, 0.067], ["V", "2i", 0.2996, 0.7626, 0.8026], ["S", "2i", 0.0798, 0.0326, 0.7352], ["S", "2i", 0.1129, 0.5249, 0.777], ["S", "2i", 0.4021, 0.7819, 0.0993], ["S", "2i", 0.4402, 0.2559, 0.3829]], "relaxed_in": "r²SCAN+rVV10", "starting_structure": "a calculated one from the Open Quantum Materials Database"}, "ground_state": {"method": "r²SCAN+rVV10", "program": "dft", "energy_above_hull_meV_per_atom": 102, "magnetic_order": "none"}, "notes_on_the_results": {"notes": ["By Löwdin's projections, V's d orbitals hold 3.72 electrons, and dxy + dx²−y² − (dxz + dyz)/2 − dz² is −0.13, with z along the axis of Vzz. These counts move charge from anions to cations, so they compare only between sites with like neighbours, and to about 0.03 electron. A positive imbalance makes Vzz more positive, but uneven p orbitals, which aren't counted, often outweigh it."]}, "run_times": {"this_property": ["r²SCAN+rVV10 single point with electric field gradients (12 atoms, 144 k-points): 13 s on 16 vCPUs (AMD EPYC).", "r²SCAN+rVV10 single point (12 atoms, 144 k-points): 16 s on 16 vCPUs (AMD EPYC).", "Together these used 7.7 vCPU-minutes."]}}